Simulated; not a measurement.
{"property": "energy of a planar fault", "host": "InSb", "host_structure": "zinc-blende", "fault": "intrinsic stacking fault on (1 1 1)", "series": ["The intrinsic stacking fault on (1 1 1) in zinc-blende crystals", "Planar faults in zinc-blende InSb"], "definition": "The energy is the excess over the perfect crystal, for each unit of the fault's area.", "method": "r²SCAN, with plane waves and PAW, in a periodic cell of 28 atoms with no vacuum, and one fault in its 53 Å. The stacking defines the structure, so none was searched for. The atoms and the cell relaxed along the normal, keeping the threefold symmetry. The plane waves faded out smoothly about a cutoff of 360 eV, with Gaussian smearing of 0.01 eV, and energies are taken to zero width. It was relaxed on 6×6×1 k-points, and its energy is on 10×10×1. The DFT code's search for lower electronic states ran on each final structure, and included magnetic ones. HSE06, PBEsol and LDA repeated it as single points on r²SCAN's structures, at 300, 300 and 300 eV. The structures were scaled by 0.995 for PBEsol and 0.984 for LDA, which brings the pure host to that functional's own volume. HSE06 took the coarser mesh, and its energies add r²SCAN's change from that to the finer one. TASK gave band edges alone. There is no spin–orbit coupling, and no vibration or temperature. Neighbours are listed out to 3.46 Å, or to 1.22 times the nearest one's distance if that is more.", "known_errors": "Against measured intrinsic, I2 and single Shockley faults in 20 semiconductors, the median error was 10% (6 mJ/m²) in r²SCAN, 11% in HSE06, 18% in PBEsol and 29% in LDA. r²SCAN missed by a factor of 1.7 to 4.6 in ZnO, where it was low, and in GaN, InN, BeO, ZnS and ZnSe, where it was high. Other stackings' energies weren't checked. Cells half as long again moved 14 faults' energies by 1.2 mJ/m² (0.5%) on average, and at most by 9 (2.5%).", "doubts": ["Some of these results are doubtful; see the notes after them."], "fault_energy_mJ_per_m2": {"r2SCAN": 33.8, "HSE06": 31.6, "PBEsol": 34.6, "LDA": 37.4}, "agreement": "The methods agree on the sign. They span 5.8, or 17% of their mean size.", "band_edges": {"about": "These are one-electron levels of the repeated cell, with no exciton. Each shift is from the perfect crystal's edge, aligned by the atoms' potentials midway between faults, and a narrowing over the gap means that the bands overlap. r²SCAN looked for the edges at the crystal's valleys and along lines of the plane's zone, and the other functionals took its best k-points, which are in the cell's first two reciprocal vectors. A share is a level's within 4 Å of a fault's middle, where 14% of the atoms lie. A level that the fault binds weakly or repels depends on the faults' spacing, and on the field that their steps of potential leave between them. A shift away from the gap comes from the repetition, and a lone fault has none. Against 12 measured falls of an exciton's energy at stacking faults, HSE06's narrowing had a median error of 23% (0.03 eV). It was within 15% for six of seven faults in 4H-SiC and 78% too large for the (4,1) fault, and 31 to 52% too small in GaN, ZnO and GaAs. Other boundaries' levels weren't checked. Cells half as long again moved five narrowings by 0.02 eV (14%) on average, and more than doubled 3C-SiC's, which is polar.", "HSE06": {"perfect_gap_eV": 0.251, "narrowing_eV": -0.006, "last_filled_level": {"shift_eV": 0.003, "share_near_a_fault": 0.26, "k_in_the_plane": [0.0, 0.0]}, "first_empty_level": {"shift_eV": 0.01, "share_near_a_fault": 0.13, "k_in_the_plane": [0.0, 0.0]}}, "TASK": {"perfect_gap_eV": 0.391, "narrowing_eV": 0.0, "last_filled_level": {"shift_eV": 0.009, "share_near_a_fault": 0.24, "k_in_the_plane": [0.0, 0.0]}, "first_empty_level": {"shift_eV": 0.009, "share_near_a_fault": 0.13, "k_in_the_plane": [0.0, 0.0]}}, "agreement_on_the_narrowing": "Every method is within 0.01 of zero."}, "rise_in_an_electron's_potential_energy_across_the_fault_towards_the_cation_face_eV": {"r2SCAN": 0.0, "HSE06": 0.001, "PBEsol": -0.004, "LDA": -0.007}, "at_the_fault_r2SCAN": {"energy_for_each_cell_of_the_plane_meV": 39.3, "area_of_that_cell_ang2": 18.61, "on_the_coarser_mesh_mJ_per_m2": 32.8, "expansion_along_the_normal_ang": 0.019, "before_relaxing_mJ_per_m2": 34.5, "layers_by_cubic_or_hexagonal_stacking": "cccccchhcccccc", "nearest_inequivalent_atoms": [{"element": "Sb", "height_ang": -4.28, "stacking": "cubic", "neighbours_ang": "4 In at 2.840", "bader_charge_e": -0.54}, {"element": "In", "height_ang": -3.33, "stacking": "hexagonal", "neighbours_ang": "3 Sb at 2.840, 1 Sb at 2.850", "bader_charge_e": 0.54}, {"element": "Sb", "height_ang": -0.48, "stacking": "hexagonal", "neighbours_ang": "3 In at 2.841, 1 In at 2.850", "bader_charge_e": -0.55}, {"element": "In", "height_ang": 0.48, "stacking": "hexagonal", "neighbours_ang": "3 Sb at 2.841, 1 Sb at 2.849", "bader_charge_e": 0.54}, {"element": "Sb", "height_ang": 3.33, "stacking": "hexagonal", "neighbours_ang": "3 In at 2.839, 1 In at 2.849", "bader_charge_e": -0.54}, {"element": "In", "height_ang": 4.27, "stacking": "cubic", "neighbours_ang": "4 Sb at 2.839", "bader_charge_e": 0.54}]}, "perfect_crystal_r2SCAN": {"space_group": "F-43m (216)", "unstrained_cell_to_which_the_indices_refer": {"a_ang": 6.555, "b_ang": 6.555, "c_ang": 6.555, "alpha": 90.0, "beta": 90.0, "gamma": 90.0}, "bulk_modulus_at_fixed_shape_and_sites_GPa": 43, "unstrained_gap_eV": 0.03, "atoms": [{"element": "Sb", "neighbours_ang": "4 In at 2.839", "bader_charge_e": -0.54}, {"element": "In", "neighbours_ang": "4 Sb at 2.839", "bader_charge_e": 0.54}]}, "structure_r2SCAN": {"space_group": "P3m1 (156)", "cell_ang": [[4.635, 0.0, 0.0], [2.318, 4.014, 0.0], [0.0, 0.0, 53.005]], "atoms_ang": ["In 0.000 0.000 -0.011", "Sb 0.000 0.000 2.829", "In 4.635 2.676 3.773", "Sb 4.635 2.676 6.612", "In 2.318 1.338 7.557", "Sb 2.318 1.338 10.396", "In 0.000 0.000 11.341", "Sb 0.000 0.000 14.180", "In 4.635 2.676 15.124", "Sb 4.635 2.676 17.964", "In 2.318 1.338 18.908", "Sb 2.318 1.338 21.746", "In 0.000 0.000 22.696", "Sb 0.000 0.000 25.546", "In 2.318 1.338 26.498", "Sb 2.318 1.338 29.347", "In 0.000 0.000 30.294", "Sb 0.000 0.000 33.131", "In 4.635 2.676 34.076", "Sb 4.635 2.676 36.915", "In 2.318 1.338 37.859", "Sb 2.318 1.338 40.699", "In 0.000 0.000 41.643", "Sb 0.000 0.000 44.482", "In 4.635 2.676 45.427", "Sb 4.635 2.676 48.266", "In 2.318 1.338 49.210", "Sb 2.318 1.338 52.050"]}, "notes_on_the_results": {"doubts": ["In HSE06 the DFT code warned of gap_may_close. That is a numerical caution on a cell with little or no gap, and not a finding."]}, "run_times": ["r²SCAN relaxation of the perfect crystal, in the DFT code (2 atoms): 9 s on 8 vCPUs (AMD EPYC).", "r²SCAN relaxation of a fault, with single points of it and of the perfect crystal, in the DFT code (28 atoms): 524 s on 16 vCPUs (Intel Xeon).", "HSE06 single points on r²SCAN's structures, in the DFT code (28 atoms): 593 s on 16 vCPUs (Intel Xeon).", "PBEsol search for the perfect crystal's volume, in the DFT code (2 atoms): 16 s on 8 vCPUs (Intel Xeon).", "PBEsol single points on r²SCAN's structures, in the DFT code (28 atoms): 198 s on 16 vCPUs (Intel Xeon).", "LDA search for the perfect crystal's volume, in the DFT code (2 atoms): 14 s on 8 vCPUs (Intel Xeon).", "LDA single points on r²SCAN's structures, in the DFT code (28 atoms): 145 s on 16 vCPUs (AMD EPYC).", "TASK single points on r²SCAN's structures, in the DFT code (28 atoms): 341 s on 16 vCPUs (AMD EPYC)."]}